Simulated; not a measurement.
{"formula": "C4H8CdCl2N8", "space_group": "P2_1/c", "property": "band gap", "method": {"name": "HSE06, without phonons or spin–orbit coupling, but for the values that name the coupling", "program": "dft", "known_error": "In our tests on ten ionic halides to which it gave 4 to 6 eV, HSE06 was 1.1 to 2.6 eV narrower than the measured band gap."}, "notes": ["Coordinates of k are in the reciprocal axes of the conventional cell."], "values": {"band_gap_eV": 5.26, "gap_type": "indirect", "valence_top_at": "zone-boundary point k = (0.5, 0, 0)", "conduction_bottom_at": "Γ", "least_direct_gap_eV": 5.44, "least_direct_gap_at": "Γ", "band_gap_with_spin_orbit_eV": 5.26}, "structure": {"cell": {"a": 3.719, "b": 8.299, "c": 17.045, "beta": 100.04}, "sites": [["Cd", "2a", 0, 0, 0], ["C", "4e", 0.0055, -0.0156, 0.1921], ["C", "4e", 0.1967, 0.015, 0.6875], ["N", "4e", 0.0484, 0.5577, 0.2448], ["N", "4e", 0.0828, 0.567, 0.6329], ["N", "4e", 0.2319, 0.5729, 0.1242], ["N", "4e", 0.3088, 0.1674, 0.6929], ["H", "4e", 0.1769, 0.6928, 0.1237], ["H", "4e", 0.2251, 0.2406, 0.7339], ["H", "4e", 0.3491, 0.5266, 0.0801], ["H", "4e", 0.3931, 0.2199, 0.6453], ["Cl", "4e", 0.4782, 0.7221, 0.4754]], "relaxed_in": "r²SCAN+rVV10", "starting_structure": "a measured one from the Crystallography Open Database"}, "ground_state": {"method": "r²SCAN+rVV10", "program": "dft", "energy_above_hull_meV_per_atom": 93, "band_gap_eV": 4.39, "magnetic_order": "none"}, "notes_on_the_results": {"notes": ["Spin–orbit coupling doesn't change the gap in r²SCAN on this structure, and so is taken not to change HSE06's."]}, "run_times": {"this_property": ["HSE06 single point with band energies (46 atoms, 18 k-points, bands at 6 k-points): 54 s on 16 vCPUs (AMD EPYC).", "r²SCAN single point (46 atoms, 20 k-points): 16 s on 4 vCPUs (AMD EPYC).", "r²SCAN single point (46 atoms, 80 k-points): 19 s on 16 vCPUs (AMD EPYC).", "r²SCAN single point with band energies, 2 runs (46 atoms, 20 k-points): 15 s (bands at 20 k-points) and 22 s (bands at 63 k-points) on 16 vCPUs (AMD EPYC).", "r²SCAN+SOC single point with band energies (46 atoms, 20 k-points, with a search for the band edges over many further k-points): 25 s on 16 vCPUs (AMD EPYC).", "Together these used 37 vCPU-minutes.", "Of these, the runs added for a study of the band edges with spin–orbit coupling (methods run: r²SCAN, r²SCAN+SOC) used 23 vCPU-minutes.", "A calculation may also rest on runs that weren't added for it."]}}